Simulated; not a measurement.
{"formula": "V6RhAu", "space_group": "Pm-3", "property": "Bader charges", "method": {"name": "r²SCAN, with Bader's analysis of the density", "program": "our DFT code", "known_error": "In our tests on over 100 crystals, our DFT code's and VASP's mean charges of an element differed by 0.01 e in the median, and by about 0.3 e at most, in perchlorates, where our DFT code's match a calculation with all the electrons."}, "notes": ["A Bader charge is not an oxidation state: in a salt it's usually smaller, and in an alloy it also counts how the atoms share the space.", "Our own script averages the atoms' charges, and gives any maximum of the density on a bond between two like atoms of a non-metal or metalloid to those atoms.", "Electrons between the atoms, as in an electride, count as an atom's unless the density has a maximum there.", "The values leave out spin–orbit coupling.", "The remaining notes are on the crystal's structure and ground state.", "r²SCAN can give a metal moments that are too large, or that the real one lacks, and can choose the wrong order."], "values": {"mean_charges_e": {"V": 0.67, "Rh": -1.99, "Au": -2.06}, "mean_basin_volumes_Å3": {"V": 11.3, "Rh": 20.9, "Au": 22.2}}, "structure": {"cell": {"a": 4.805}, "sites": [["V", "6f", 0.2443, 0, 0.5], ["Rh", "1a", 0, 0, 0], ["Au", "1b", 0.5, 0.5, 0.5]], "relaxed_in": "r²SCAN", "starting_structure": "a calculated one, made by putting other elements into a structure from the Materials Project or the Crystallography Open Database and relaxing it with the learned potential PET-OMat"}, "ground_state": {"method": "r²SCAN", "program": "our DFT code", "energy_above_hull_meV_per_atom": 24, "magnetic_order": "antiferromagnetic"}, "run_times": {"this_property": ["Our DFT code, r²SCAN single point with Bader charges (8 atoms, 768 k-points, spin-polarised): 2.1 min on 16 vCPUs (AMD EPYC)."]}}